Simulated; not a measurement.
{"material": "amorphous SiO₂/largely crystalline HfO₂ with an oxide layer of 50% Bi and 50% Sn, at 3.6×10¹⁴ cations/cm²", "family": "thinner and thicker dipole layers between amorphous silica and largely crystalline hafnia", "design": {"dopant": "Bi", "codopant": "Sn", "share": 50, "cations": 4}, "added_cations_1e14_per_cm2": {"Bi": 1.81, "Sn": 1.81}, "method": "Learned potentials made this structure. NEP89 quenched the two films, and PET-MAD relaxed them, and then, with every mass set to 25 u, melted the middle of the stack at 5000 K, held it at 3200 K for 4.5 ps, cooled it to 1400 K in 9 ps and then to 100 K, and relaxed it. r²SCAN at 500 eV (PAW, Γ point, dipole correction) then relaxed it for up to 12 steps, towards 0.12 eV/Å. Atoms tagged 0 stayed where the potentials put them, and those tagged 2 moved as one body. The undoped stacks' and crystalline oxides' values were calculated beforehand in the DFT code, with the same PAW files. A threshold shift is the vacuum step of a blank, which is the same stack with a layer of HfO₂, less this stack's. The blank's layer has as many cations as this one. What HSE06 adds to the blank is taken from a blank with eight. No cell was tested for whether bonds still join the silica to the hafnia.", "check_against_measurements": "At this dose the method failed its check. With La, Al and Y, mean shifts from the blank were 0.165 V off, where predicting no shift gives 0.166, though the three came out in the measured order. From the stack with no layer, which wasn't the check's zero, they were 0.05 V off. The measured values were interpolated or scaled from other doses, and the other elements and quantities are unchecked at this one. No measured shift was compared for Bi. No measured shift was compared for Sn.", "limits": "There is no silicon channel, gate metal or fixed charge, and the layer was put at the interface by hand. The potentials have no explicit long-range electrostatics. PET-MAD's energies favour large dipoles more than r²SCAN's do, so it probably exaggerates differences between layers. The slab's free faces can set its gap. The melt's height is fixed by an assumed volume for each oxide, which the added thickness mostly repeats.", "note": "This is one small glass. Its step scatters from glass to glass by 0.6 to 1.2 V, depending on the layer, so only the mean of many is a prediction. A state's shares are as the DFT code divides it among the atoms, and another division would give other shares.", "zero_of_the_shifts": "The blank only adds HfO₂ to HfO₂, which should shift nothing, yet its vacuum step lies 0.21 ± 0.05 V from that of the stack with no layer, for an unknown cause. So the zero of these shifts is unsure by about that much, and those from the blank were mostly more negative than the measured ones. This layer's mean shift is negative from the blank and positive from the stack with no layer, so the calculation doesn't show which way it moves a threshold.", "threshold_shift_of_all_cells_V": {"mean": -0.192, "standard_error": 0.061, "cells": 123, "mean_from_the_stack_with_no_layer": 0.01}, "r2SCAN": {"vacuum_step_hafnia_less_silica_eV": -1.442, "slab_gap_eV": 2.999, "highest_filled_state_shares": {"O": 0.95, "Si": 0.05, "Hf": 0.0, "Sn": 0.0, "Bi": 0.0}, "lowest_empty_state_shares": {"O": 0.55, "Si": 0.03, "Hf": 0.05, "Sn": 0.37, "Bi": 0.0}, "threshold_shift_V": 0.031, "largest_force_left_eV_per_angstrom": 0.115, "dopants": {"Bi": {"effective_coordination_number": 3.54, "oxygen_bond_angstrom": 2.177, "share_of_its_oxygens_on_Si": 0.17, "share_of_its_oxygens_on_Hf": 0.83}, "Sn": {"effective_coordination_number": 4.0, "oxygen_bond_angstrom": 1.954, "share_of_its_oxygens_on_Si": 0.5, "share_of_its_oxygens_on_Hf": 0.5}}, "Si_O_Si_bridges": 44, "oxygens_on_one_Si": 8, "O_O_bonds": 0}, "structure_from_the_learned_potentials": {"cell_angstrom": [10.5, 10.5, 28.0], "elements": "O Si O Si O O Si Si O Si O Si O O O O Si O O O O Si Si O O O Si O O O O O Si O O O O Si O O O O Si O O Si Si Si O O O Si O O Si O O O O O O Si Si O O O O O Si Si Si Si O Hf O O Hf O O O Hf Hf O O O Hf O Hf O Hf O O Hf O O O O Hf O O O O O Hf Hf O O Hf Hf O O Hf Hf O Hf O O Hf O O O O O O O O Hf O Hf O Hf O O O O O O Hf O O O Hf Hf Hf Sn O Bi O Sn O O O O Bi O", "tags": "00111000011111000101011110011001010101110110101111110011011000000000001111222222211212111121222212111111212122222222212111122221112212121111211111111111111", "positions_angstrom": [[10.264, 2.8, 5.374], [2.263, 7.018, 6.919], [1.71, 7.206, 13.428], [7.316, 0.524, 11.959], [3.726, 6.692, 10.817], [3.798, 2.827, 8.164], [10.419, 5.594, 7.414], [8.931, 3.667, 5.883], [3.517, 6.931, 5.916], [5.057, 7.04, 11.674], [5.964, 2.322, 9.326], [4.875, 3.57, 9.311], [8.258, 4.58, 12.439], [4.534, 0.397, 10.453], [2.628, 7.058, 8.499], [5.298, 7.05, 7.74], [6.586, 6.3, 8.332], [8.578, 10.181, 12.549], [7.691, 7.498, 8.397], [8.768, 6.39, 10.491], [1.378, 5.684, 6.736], [0.158, 2.014, 10.928], [4.74, 9.982, 11.778], [9.426, 2.384, 9.898], [0.474, 0.425, 10.822], [4.754, 1.205, 6.222], [3.985, 2.627, 6.559], [7.152, 0.209, 10.37], [3.115, 2.174, 12.731], [5.816, 10.239, 8.193], [1.142, 0.468, 6.004], [5.371, 8.571, 11.26], [9.658, 3.0, 8.444], [3.613, 3.087, 15.723], [2.437, 2.69, 6.011], [2.333, 4.623, 12.592], [10.167, 6.987, 8.191], [7.946, 6.074, 11.86], [5.642, 5.056, 9.291], [5.922, 0.126, 12.711], [7.506, 3.908, 5.097], [1.83, 8.645, 10.463], [5.858, 0.707, 9.516], [3.308, 9.922, 7.314], [10.061, 2.491, 12.348], [5.055, 7.336, 6.152], [0.631, 9.6, 9.916], [9.089, 7.455, 9.305], [6.391, 6.18, 11.446], [7.471, 2.12, 12.087], [9.681, 8.817, 9.92], [1.271, 5.847, 12.617], [1.452, 8.335, 6.411], [1.031, 9.946, 8.411], [2.324, 7.124, 10.129], [3.988, 3.649, 10.673], [5.306, 8.948, 5.929], [1.191, 6.245, 10.984], [4.735, 6.932, 13.256], [5.923, 6.235, 5.287], [10.247, 4.506, 8.596], [1.723, 9.815, 6.989], [6.281, 4.722, 5.858], [6.855, 5.044, 7.347], [4.933, 3.802, 5.93], [8.547, 2.899, 7.266], [9.44, 5.187, 6.193], [0.447, 2.175, 7.859], [0.943, 2.064, 6.29], [4.836, 10.209, 6.887], [2.754, 3.326, 11.676], [8.588, 3.016, 12.821], [9.366, 5.703, 16.896], [8.917, 6.034, 14.775], [0.654, 6.436, 22.84], [0.648, 8.878, 22.901], [9.403, 2.49, 22.479], [2.399, 6.485, 20.881], [4.149, 6.435, 22.838], [2.4, 1.238, 20.897], [2.399, 7.731, 22.47], [2.486, 6.572, 18.72], [8.561, 7.868, 15.558], [9.4, 9.21, 21.088], [9.431, 0.406, 17.441], [5.902, 2.49, 22.479], [3.773, 8.791, 15.576], [5.911, 1.143, 18.745], [2.712, 5.527, 17.061], [0.616, 9.768, 17.415], [5.897, 6.489, 20.88], [4.286, 2.471, 18.695], [0.652, 5.073, 21.363], [2.4, 3.956, 21.082], [7.651, 8.878, 22.903], [0.651, 3.635, 22.898], [7.49, 10.426, 19.23], [9.4, 7.734, 22.472], [2.47, 0.32, 17.115], [0.629, 5.781, 19.122], [7.735, 5.211, 19.101], [7.885, 10.492, 15.495], [4.064, 0.01, 19.237], [9.308, 6.62, 18.686], [4.15, 10.325, 21.379], [4.384, 7.689, 18.508], [9.403, 6.486, 20.884], [9.461, 1.438, 15.675], [7.652, 10.326, 21.382], [5.902, 3.961, 21.084], [7.652, 1.193, 22.856], [2.401, 2.488, 22.479], [0.65, 10.325, 21.38], [9.404, 3.956, 21.08], [7.654, 5.072, 21.361], [0.654, 1.191, 22.856], [4.148, 8.876, 22.9], [7.725, 4.165, 17.138], [4.152, 1.19, 22.855], [5.758, 5.059, 17.296], [4.085, 5.253, 19.279], [8.576, 2.663, 14.377], [5.806, 10.145, 17.305], [5.902, 9.214, 21.092], [7.654, 3.635, 22.894], [5.901, 1.242, 20.897], [5.9, 7.732, 22.47], [9.726, 8.445, 18.046], [7.883, 9.532, 17.449], [8.317, 7.11, 13.074], [4.15, 5.072, 21.362], [2.399, 9.211, 21.088], [9.464, 3.068, 16.934], [9.401, 1.237, 20.898], [7.34, 7.661, 18.229], [7.649, 6.438, 22.834], [0.891, 2.128, 15.296], [2.465, 1.442, 18.846], [1.871, 3.145, 18.006], [6.824, 2.471, 17.623], [4.15, 3.633, 22.895], [4.011, 4.005, 17.404], [3.921, 9.324, 17.449], [5.889, 6.406, 18.782], [8.852, 9.264, 14.24], [0.927, 0.107, 19.21], [0.861, 4.045, 16.394], [1.999, 8.296, 17.82], [3.334, 8.13, 13.856], [7.51, 4.865, 15.295], [3.439, 9.735, 12.707], [1.509, 2.865, 10.713], [0.01, 5.437, 13.587], [2.862, 1.438, 14.669], [0.028, 10.037, 15.183]]}, "structure_after_r2SCAN": {"cell_angstrom": [10.5, 10.5, 28.0], "elements": "O Si O Si O O Si Si O Si O Si O O O O Si O O O O Si Si O O O Si O O O O O Si O O O O Si O O O O Si O O Si Si Si O O O Si O O Si O O O O O O Si Si O O O O O Si Si Si Si O Hf O O Hf O O O Hf Hf O O O Hf O Hf O Hf O O Hf O O O O Hf O O O O O Hf Hf O O Hf Hf O O Hf Hf O Hf O O Hf O O O O O O O O Hf O Hf O Hf O O O O O O Hf O O O Hf Hf Hf Sn O Bi O Sn O O O O Bi O", "tags": "00111000011111000101011110011001010101110110101111110011011000000000001111222222211212111121222212111111212122222222212111122221112212121111211111111111111", "positions_angstrom": [[10.264, 2.8, 5.374], [2.263, 7.018, 6.919], [1.858, 7.198, 13.436], [7.368, 0.61, 11.922], [3.807, 6.786, 10.796], [3.798, 2.827, 8.164], [10.419, 5.594, 7.414], [8.931, 3.667, 5.883], [3.517, 6.931, 5.916], [5.161, 7.097, 11.627], [5.999, 2.352, 9.262], [4.897, 3.583, 9.282], [8.343, 4.649, 12.419], [4.579, 0.443, 10.435], [2.628, 7.058, 8.499], [5.298, 7.05, 7.74], [6.586, 6.3, 8.332], [8.644, 10.275, 12.486], [7.691, 7.498, 8.397], [8.881, 6.41, 10.471], [1.378, 5.684, 6.736], [0.195, 2.036, 10.913], [4.811, 10.035, 11.756], [9.446, 2.379, 9.896], [0.517, 0.448, 10.824], [4.754, 1.205, 6.222], [3.985, 2.627, 6.559], [7.196, 0.283, 10.338], [3.179, 2.136, 12.625], [5.816, 10.239, 8.193], [1.142, 0.468, 6.004], [5.476, 8.636, 11.247], [9.658, 3.0, 8.444], [3.78, 3.25, 15.579], [2.437, 2.69, 6.011], [2.43, 4.607, 12.591], [10.167, 6.987, 8.191], [8.045, 6.136, 11.828], [5.65, 5.074, 9.283], [5.981, 0.202, 12.684], [7.506, 3.908, 5.097], [1.829, 8.657, 10.468], [5.889, 0.742, 9.484], [3.308, 9.922, 7.314], [10.104, 2.528, 12.331], [5.055, 7.336, 6.152], [0.638, 9.618, 9.916], [9.101, 7.486, 9.285], [6.504, 6.261, 11.359], [7.504, 2.206, 12.066], [9.68, 8.858, 9.896], [1.399, 5.855, 12.604], [1.452, 8.335, 6.411], [1.031, 9.946, 8.411], [2.379, 7.159, 10.125], [4.027, 3.671, 10.641], [5.306, 8.948, 5.929], [1.296, 6.24, 10.985], [4.882, 6.943, 13.214], [5.923, 6.235, 5.287], [10.247, 4.506, 8.596], [1.723, 9.815, 6.989], [6.281, 4.722, 5.858], [6.855, 5.044, 7.347], [4.933, 3.802, 5.93], [8.547, 2.899, 7.266], [9.44, 5.187, 6.193], [0.447, 2.175, 7.859], [0.943, 2.064, 6.29], [4.836, 10.209, 6.887], [2.801, 3.327, 11.63], [8.639, 3.083, 12.798], [9.618, 5.823, 16.77], [9.078, 6.154, 14.719], [0.918, 6.576, 22.717], [0.913, 9.018, 22.778], [9.667, 2.63, 22.355], [2.664, 6.625, 20.758], [4.413, 6.575, 22.715], [2.665, 1.377, 20.774], [2.664, 7.871, 22.347], [2.741, 6.682, 18.598], [8.696, 8.0, 15.493], [9.664, 9.35, 20.965], [9.687, 0.518, 17.314], [6.166, 2.63, 22.356], [4.005, 8.828, 15.501], [6.164, 1.24, 18.622], [2.97, 5.655, 16.936], [0.864, 9.879, 17.324], [6.161, 6.629, 20.757], [4.544, 2.576, 18.53], [0.917, 5.212, 21.24], [2.664, 4.095, 20.958], [7.915, 9.018, 22.78], [0.915, 3.774, 22.774], [7.75, 10.548, 19.105], [9.664, 7.873, 22.348], [2.719, 0.438, 17.002], [0.888, 5.898, 19.007], [7.998, 5.315, 18.982], [8.093, 10.609, 15.405], [4.32, 0.132, 19.122], [9.567, 6.728, 18.568], [4.415, 10.464, 21.256], [4.643, 7.795, 18.392], [9.667, 6.625, 20.761], [9.688, 1.543, 15.558], [7.916, 10.466, 21.258], [6.166, 4.1, 20.961], [7.916, 1.332, 22.733], [2.665, 2.627, 22.356], [0.915, 10.464, 21.257], [9.668, 4.096, 20.956], [7.918, 5.212, 21.237], [0.918, 1.33, 22.733], [4.413, 9.016, 22.776], [7.978, 4.251, 17.046], [4.416, 1.33, 22.732], [6.014, 5.168, 17.191], [4.34, 5.36, 19.154], [8.641, 2.726, 14.351], [6.048, 10.246, 17.194], [6.166, 9.354, 20.968], [7.918, 3.774, 22.771], [6.165, 1.381, 20.774], [6.164, 7.872, 22.347], [9.982, 8.552, 17.931], [8.133, 9.629, 17.335], [8.436, 7.195, 13.013], [4.414, 5.211, 21.239], [2.664, 9.35, 20.965], [9.734, 3.188, 16.792], [9.666, 1.376, 20.775], [7.602, 7.77, 18.141], [7.913, 6.577, 22.711], [1.125, 2.182, 15.158], [2.722, 1.573, 18.725], [2.121, 3.27, 17.887], [7.082, 2.555, 17.487], [4.414, 3.773, 22.772], [4.27, 4.13, 17.267], [4.17, 9.43, 17.349], [6.146, 6.517, 18.665], [9.032, 9.369, 14.151], [1.18, 0.234, 19.093], [1.152, 4.133, 16.218], [2.253, 8.416, 17.733], [3.483, 8.136, 13.821], [7.697, 4.973, 15.23], [3.519, 9.745, 12.683], [1.532, 2.904, 10.683], [0.126, 5.466, 13.553], [3.11, 1.507, 14.601], [0.234, 10.103, 15.028]]}, "run_times": ["melt and quench of 2 cells with the learned potential PET-MAD, 64 runs (155 atoms): 1,879 to 5,284 s each on 4 vCPUs (AMD EPYC, Intel Xeon).", "r²SCAN relaxation, 128 runs (155 atoms): 81 to 1,087 s each on 16 vCPUs (AMD EPYC, Intel Xeon).", "HSE06 single point, 4 runs (155 atoms): 502 to 830 s each on 16 vCPUs (AMD EPYC, Intel Xeon)."]}